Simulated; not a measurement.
{"formula": "Li3Nb7O19", "space_group": "P6_3/m", "property": "refractive index and optical absorption", "method": {"name": "r²SCAN by independent particles, moved to HSE06's gap, without excitons, local fields, phonons or spin–orbit coupling", "program": "dft", "known_error": "In our tests on 54 crystals with direct gaps over 1.2 eV, it missed the refractive index measured below the gap by 3% on average, while Abbe numbers were about a quarter too high, and absorption near the edge was often only half the measured."}, "notes": ["The onsets share the error of HSE06's gap. In our tests on 25 oxides of early transition metals to which it gave 2 to 4 eV, HSE06 missed the measured gap, mostly an edge of absorption, by 0.4 eV on average, and was usually too wide.", "The remaining notes are on the crystal's structure and ground state.", "The gap in r²SCAN is typically 20 to 30% too narrow, by our tests."], "structure": {"cell": {"a": 6.251, "c": 19.899}, "sites": [["Li", "6g", 0.5, 0, 0], ["Nb", "2b", 0, 0, 0], ["Nb", "12i", 0.0284, 0.3344, 0.155], ["O", "4e", 0, 0, 0.1642], ["O", "4f", "1/3", "2/3", 0.1402], ["O", "6h", 0.0753, 0.3642, 0.25], ["O", "12i", 0.0581, 0.291, 0.0547], ["O", "12i", 0.0897, 0.4235, 0.6495]], "relaxed_in": "r²SCAN", "starting_structure": "a calculated one from the Materials Project"}, "values": {"refractive_index_at_long_wavelengths": 2.3, "electronic_permittivity": 5.29, "refractive_index_at_589_nm": 2.39, "refractive_index_at_589_nm_by_polarisation": {"across c": 2.37, "along c": 2.44}, "birefringence_at_long_wavelengths": 0.061, "birefringence_at_589_nm": 0.076, "abbe_number": 19, "onset_of_direct_absorption_at_1_per_μm_eV": 3.99, "onset_above_band_gap_eV": 0.4, "onset_of_direct_absorption_at_10_per_μm_eV": 4.38, "direct_absorption_at_589_nm_per_μm": 0, "efficiency_of_an_ideal_solar_cell_0.5_μm_thick_by_direct_absorption_percent": 0.1}, "ground_state": {"method": "r²SCAN", "program": "dft", "energy_above_hull_meV_per_atom": 85, "magnetic_order": "none"}, "notes_on_the_results": {"notes": ["Every transition is moved up by 0.96 eV, which makes the least direct gap 3.78 eV, as in HSE06. The band gap in HSE06 is 3.59 eV, and without phonons nothing is absorbed between the two.", "The transition across r²SCAN's least direct gap, at M, is forbidden or nearly so: its Kane energy 2|p|²/m is under 0.01 eV. The first transition at that point whose mean Kane energy is 1 eV or more lies 0.59 eV higher.", "Some polarisation reaches 1 per μm at 3.91 eV, and at 4.03 eV all of them do, a spread of 0.12 eV. By axis, it is first reached at 4.03 eV across c and 3.91 eV along c.", "Up to 11 eV, the mean ε₂, smoothed by 0.1 eV, has peaks of 9.4 at 5.4 eV and 4.7 at 10.1 eV."]}, "run_times": {"this_property": ["HSE06 single point with band energies (58 atoms, 32 k-points, bands at 3 k-points): 62 s on 32 vCPUs (AMD EPYC).", "r²SCAN single point with independent-particle optics (58 atoms, 50 k-points, 438 bands, k·p interpolation between the k-points): 83 s on 16 vCPUs (AMD EPYC).", "r²SCAN single point with independent-particle optics (58 atoms, 50 k-points, 1 k-point for the optics, 155 empty bands): 34 s on 16 vCPUs (AMD EPYC).", "Together these used 64 vCPU-minutes."]}}